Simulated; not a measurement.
{"formula": "HfS1.256O0.744", "space_group": "P-3m1", "property": "random alloy", "of": {"alloy": "Hf(S1-xOx)2", "x": 0.372}, "method": {"name": "r²SCAN+rVV10 on a special quasirandom cell of 117 atoms, at 0 K and without the entropy of mixing; the gap is HSE06's without spin–orbit coupling, self-consistent on one k-point, plus what a dense mesh adds in the end members, and with degenerate band edges averaged", "program": "The DFT code, and icet 4.0 for the arrangement", "known_error": "In our tests on 150 semiconductors to which it gave 1 to 4 eV, HSE06 missed the measured gap by 0.3 eV on average, and was up to about 1 eV too narrow in ionic ones."}, "notes": ["The gap with spin–orbit coupling is HSE06's, less the 0.02 eV that the coupling takes from the end members' gaps in r²SCAN+rVV10, in proportion.", "The distances are means over each shared site's 3 nearest atoms.", "The formation energy is relative to hcp Hf, orthorhombic S₈ and O₂ molecules."], "values": {"band_gap_eV": 2.73, "band_gap_with_spin_orbit_eV": 2.71, "gap_type": null, "bowing_at_this_x_eV": null, "end_members_gaps_in_this_structure_eV": {"HfS2": 1.86, "HfO2": 6.13}, "mixing_energy_meV_per_atom": 26.6, "interaction_parameter_eV_per_shared_site": 0.171, "formation_energy_eV_per_atom": -2.425, "density_g_per_cm3": 6.2, "volume_Å3_per_atom": 20.59, "volume_above_vegards_law_percent": 9.3, "mean_nearest_neighbour_distances_Å": {"Hf–S": 2.55, "Hf–O": 2.1}}, "structure": {"cell": {"a": 3.462, "c": 5.951}, "sites": [["Hf", "1a", 0, 0, 0], [{"S": 0.628, "O": 0.372}, "2d", "1/3", "2/3", 0.2103]], "relaxed_in": "r²SCAN+rVV10", "starting_structure": "one between the relaxed HfS2 and HfO2, both begun in the structure of HfS2, which is a calculated one from the Materials Project"}, "ground_state": {"method": "r²SCAN+rVV10", "program": "dft", "energy_above_hull_meV_per_atom": 161}, "notes_on_the_results": {"notes": ["The conduction bottom has only 22% of its weight at L, unlike an end member's, so the gap counts as neither direct nor indirect. It may be narrower in a larger cell.", "The bowing has no value, since a band edge is unlike the end members'. Taken as they stand, the gaps would give 4.10 eV.", "That figure is of the gap from Γ to L, which is 1.87 eV in HfS2 and 6.77 in HfO2.", "Among measured and predicted phases the hull is of HfOS (P2_13) and HfS2 (P-3m1), and lies 134 meV per atom below the end members in this structure, from which the mixing energy is taken.", "The structure is the supercell's average, in HfS2's symmetry, and the atoms lie up to 0.60 Å from its sites. A learned potential took the relaxation's first steps, and DFT finished it."]}, "run_times": {"this_property": ["r²SCAN+rVV10 single point, 2 runs (3 atoms): 5 s (144 k-points) and 11 s (196 k-points, spin-polarised) on 4 vCPUs.", "r²SCAN+rVV10 relaxation, 2 runs (3 atoms): 4 s (196 k-points, 6 steps) and 17 s (700 k-points, 5 steps) on 4 vCPUs.", "r²SCAN+rVV10 single point with band energies, 3 runs (3 atoms, 196 k-points): from 5 s (bands at 70 k-points) to 6 s (bands at 119 k-points) on 4 vCPUs (AMD EPYC), summing to 16 s.", "r²SCAN+rVV10+SOC single point with band energies (3 atoms, 144 k-points, bands at 11 k-points): 6 s on 4 vCPUs (AMD EPYC).", "The learned potential PET-MAD, first guess at the structure, which DFT may not use (3 atoms): 12 s on 4 vCPUs (Intel Xeon).", "r²SCAN+rVV10 single point, 4 runs (3 atoms): from 5 s (240 k-points, spin-polarised) to 9 s (312 k-points) on 4 vCPUs (AMD EPYC), summing to 27 s.", "r²SCAN+rVV10 relaxation, 4 runs (3 atoms): from 7 s (972 k-points, 2 steps) to 9 s (144 k-points, 6 steps) on 4 vCPUs (AMD EPYC), summing to 32 s.", "r²SCAN+rVV10 relaxation (117 atoms, 2×2×2 k-mesh, 8 steps): 4.9 min on 16 vCPUs (AMD EPYC).", "r²SCAN+rVV10 single point with band energies, 5 runs (3 atoms): from 5 s (39 k-points, bands at 10 k-points) to 9 s (240 k-points, bands at 194 k-points) on 4 vCPUs (AMD EPYC), summing to 32 s.", "r²SCAN+rVV10 single point with band energies (117 atoms, 1 k-point, bands at 25 k-points): 4.1 min on 16 vCPUs (AMD EPYC).", "The learned potential PET-MAD, relaxations of the shaken end members, with the choice of their supercell (117 atoms): 54 s on 4 vCPUs (AMD EPYC).", "HSE06 single point with band energies, 4 runs (3 atoms, bands at 10 k-points): from 7 s (144 k-points) to 17 s (39 k-points) on 16 vCPUs (AMD EPYC), summing to 52 s.", "icet and the learned potential PET-MAD, search for a special quasirandom structure, and its relaxation to start DFT from (117 atoms): 5.6 min on 4 vCPUs (AMD EPYC).", "r²SCAN+rVV10+SOC single point with band energies, 2 runs (3 atoms, 39 k-points, bands at 10 k-points): 8 to 10 s each on 4 vCPUs (AMD EPYC).", "HSE06 single point with unfolded bands (117 atoms, 1 k-point, bands at 7 k-points): 2.8 h on 32 vCPUs (AMD EPYC).", "Together these used 93 vCPU-hours.", "Of these, the runs added for a random alloy's supercell (methods run: r²SCAN+rVV10, a learned potential, HSE06, r²SCAN+rVV10+SOC) used 93 vCPU-hours.", "A calculation may also rest on runs that weren't added for it.", "Its runs, timed or not, include those on its pure end members."]}}